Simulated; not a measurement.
{"formula": "Sr3Mg8Zn3", "space_group": "Immm", "property": "Bader charges", "method": {"name": "r²SCAN, with Bader's analysis of the density", "program": "our DFT code", "known_error": "In our tests on over 100 crystals, our DFT code's and VASP's mean charges of an element differed by 0.01 e in the median, and by about 0.3 e at most, in perchlorates, where our DFT code's match a calculation with all the electrons."}, "notes": ["Sites are numbered by element in the order of the structure's list, and are given only where an element's atoms differ by 0.05 e or more.", "A Bader charge is not an oxidation state: in a salt it's usually smaller, and in an alloy it also counts how the atoms share the space.", "Our own script averages the atoms' charges, and gives any maximum of the density on a bond between two like atoms of a non-metal or metalloid to those atoms.", "Electrons between the atoms, as in an electride, count as an atom's unless the density has a maximum there."], "values": {"mean_charges_e": {"Sr": 1.28, "Mg": 0.48, "Zn": -2.56}, "charges_of_unlike_sites_e": {"Mg1": 0.6, "Mg2": 0.35, "Zn1": -1.7, "Zn2": -2.99}, "mean_basin_volumes_Å3": {"Sr": 23.1, "Mg": 21.1, "Zn": 46.2}}, "structure": {"cell": {"a": 4.853, "b": 10.965, "c": 14.17}, "sites": [["Sr", "2a", 0, 0, 0], ["Sr", "4i", 0, 0, 0.3325], ["Mg", "8l", 0, 0.2865, 0.1043], ["Mg", "8l", 0, 0.3474, 0.3182], ["Zn", "2d", 0.5, 0, 0.5], ["Zn", "4h", 0, 0.2462, 0.5]], "relaxed_in": "r²SCAN", "starting_structure": "a calculated one from the Alexandria database"}, "ground_state": {"method": "r²SCAN", "program": "our DFT code", "energy_above_hull_meV_per_atom": 71, "magnetic_order": "none"}, "run_times": {"this_property": ["Our DFT code, r²SCAN single point with Bader charges (14 atoms, 288 k-points): 16 s on 16 vCPUs (AMD EPYC)."]}}